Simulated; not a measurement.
{"formula": "Li4Ge", "space_group": "P2_13", "property": "band gap", "method": {"name": "HSE06, without phonons or spin–orbit coupling, but for the values that name the coupling", "program": "dft", "known_error": "In our tests on 27 semiconductors to which it gave under 1 eV, HSE06 missed the measured gap by 0.2 eV on average."}, "notes": ["HSE06's band edges were sought on its k-mesh, at points where the ground state's bands lie at or near their edges, and where its own levels pointed to a narrower gap. So a place that symmetry doesn't fix is usually taken from those bands, and is only rough.", "Coordinates of k are in the reciprocal axes of the conventional cell."], "values": {"band_gap_eV": 0.44, "gap_type": "indirect", "valence_top_at": "near k = (0.41, 0.02, 0.39)", "conduction_bottom_at": "near k = (0.17, 0, 0)", "least_direct_gap_eV": 0.83, "least_direct_gap_at": "near k = (0.2, 0.12, 0)", "band_gap_with_spin_orbit_eV": 0.43}, "structure": {"cell": {"a": 6.866}, "sites": [["Li", "4a", 0.3135, 0.3135, 0.3135], ["Li", "12b", 0.0666, 0.6242, 0.2041], ["Ge", "4a", 0.9502, 0.9502, 0.9502]], "relaxed_in": "r²SCAN", "starting_structure": "a calculated one from the Open Quantum Materials Database"}, "ground_state": {"method": "r²SCAN", "program": "dft", "energy_above_hull_meV_per_atom": 3, "band_gap_eV": 0.29, "magnetic_order": "none"}, "notes_on_the_results": {"notes": ["The gap with spin–orbit coupling is HSE06's, less the 0.01 eV that the coupling takes from the gap in r²SCAN on this structure."]}, "run_times": {"this_property": ["HSE06 single point with band energies, 3 runs (20 atoms, 54 k-points): from 26 s (bands at 4 k-points) to 32 s (bands at 9 k-points) on 16 vCPUs (AMD EPYC), summing to 86 s.", "r²SCAN+SOC single point with band energies (20 atoms, 54 k-points, with a search for the band edges over many further k-points): 23 s on 16 vCPUs (AMD EPYC).", "Together these used 29 vCPU-minutes.", "Of these, the runs added for a study of the band edges with spin–orbit coupling (methods run: r²SCAN+SOC) used 6.1 vCPU-minutes.", "A calculation may also rest on runs that weren't added for it."]}}